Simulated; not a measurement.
{"formula": "Sc5Rh4Cu", "space_group": "P4/mmm", "property": "relaxed structure and formation energy", "method": {"name": "r²SCAN", "program": "dft", "known_error": "On alloys and other crystals with few anions or none in our tests, it missed measured formation enthalpies by 0.05 eV per atom and volumes by 1.5% on average. Its competing phases and elements may have used any of our builds. Put on one zero, their energies agreed within 0.13 meV per atom in nine of ten, but about one magnetic run in fifty ended in another state."}, "notes": ["A learned potential took the relaxation's first steps, and DFT finished it. No distortion of lower symmetry was looked for, except any that an order of spins or orbitals brings, so the crystal may be unstable against one.", "The hull is built from a list of measured and predicted phases of these elements, in the same method. Most of those were relaxed by a learned potential and then loosely by DFT, which in a few left the potential's cell as it was.", "In our tests the cohesive energies of 22 transition metals missed by 0.4 eV per atom on average, and a compound carries its elements' errors in proportion.", "The states at the Fermi level are averaged over about 0.1 eV.", "A label such as Sc1 counts that element's sites, in the structure's order.", "The formation energy is relative to hcp Sc (ferromagnetic in r²SCAN, unlike the real metal; the moments lower that metal by about 40 meV per Sc atom), fcc Rh and fcc Cu.", "Our list of phases has no other structure of this formula, so none was compared."], "structure": {"cell": {"a": 3.186, "c": 16.396}, "sites": [["Sc", "1a", 0, 0, 0], ["Sc", "2g", 0, 0, 0.1987], ["Sc", "2g", 0, 0, 0.398], ["Rh", "2h", 0.5, 0.5, 0.0992], ["Rh", "2h", 0.5, 0.5, 0.2985], ["Cu", "1d", 0.5, 0.5, 0.5]], "relaxed_in": "r²SCAN", "before_relaxation": {"source": "a calculated one from the Open Quantum Materials Database", "space_group": "P4/mmm", "cell": {"a": 3.206, "c": 16.478}, "sites": [["Sc", "1a", 0, 0, 0], ["Sc", "2g", 0, 0, 0.1993], ["Sc", "2g", 0, 0, 0.3984], ["Rh", "2h", 0.5, 0.5, 0.0995], ["Rh", "2h", 0.5, 0.5, 0.2994], ["Cu", "1d", 0.5, 0.5, 0.5]]}}, "values": {"formation_energy_eV_per_atom": -0.91, "energy_above_hull_meV_per_atom": 4, "cohesive_energy_eV_per_atom": 5.49, "band_gap_eV": 0.0, "states_at_fermi_level_per_eV_per_atom": 0.36, "unenhanced_sommerfeld_coefficient_mJ_per_K2_per_mol_of_atoms": 0.85, "density_g_per_cm3": 6.98, "volume_Å3_per_atom": 16.64, "magnetic_order": "none", "dimensions_of_bonding": 3, "is_polar": false, "nearest_neighbours_Å": {"Sc–Rh": 2.78, "Sc–Cu": 2.81}, "neighbours": {"Sc1": "8 Rh at 2.78 Å and 6 Sc (4 at 3.19 and 2 at 3.26 Å)", "Sc2": "8 Rh at 2.78 Å and 6 Sc (4 at 3.19, 1 at 3.26 and 1 at 3.27 Å)", "Sc3": "4 Rh at 2.78 Å, 4 Cu at 2.81 Å and 6 Sc (4 at 3.19, 1 at 3.27 and 1 at 3.35 Å)", "Rh1": "8 Sc at 2.78 Å and 6 Rh (4 at 3.19, 1 at 3.25 and 1 at 3.27 Å)", "Rh2": "8 Sc at 2.78 Å and 5 Rh (4 at 3.19 and 1 at 3.27 Å)", "Cu": "8 Sc at 2.81 Å and 4 Cu at 3.19 Å"}, "shortest_distances_of_other_pairs_Å": {"Rh–Cu": 3.3}, "lowest_mixture_of_other_formulas": [{"formula": "ScRh", "space_group": "Pm-3m", "share_of_atoms": 0.6, "formation_energy_eV_per_atom": -1.075, "structure_is_from": "the Materials Project"}, {"formula": "Sc2RhCu", "space_group": "Pmma", "share_of_atoms": 0.4, "formation_energy_eV_per_atom": -0.671, "structure_is_from": "Alexandria"}], "energy_above_that_mixture_meV_per_atom": 4}, "notes_on_the_results": {"notes": ["The relaxed crystal is itself among the listed phases, one from OQMD.", "No lower state came from starting with parallel or opposed spins."]}, "run_times": {"relaxation_and_ground_state": ["The learned potential PET-MAD, first guess at the structure, which DFT may not use (10 atoms): 8 s on 4 vCPUs (AMD EPYC).", "r²SCAN single point, 7 runs (10 atoms): from 10 s (50 k-points, spin-polarised) to 25 s (256 k-points, spin-polarised, light settings) on 4 vCPUs (AMD EPYC), summing to 2.0 min.", "r²SCAN single point, 4 runs (20 atoms, 128 k-points, spin-polarised, light settings): 12 to 21 s each on 16 vCPUs (AMD EPYC), summing to 61 s.", "r²SCAN relaxation (10 atoms, 256 k-points, 5 steps): 10 s on 16 vCPUs (AMD EPYC).", "r²SCAN single point with band energies (10 atoms, 288 k-points, bands at 162 k-points): 10 s on 16 vCPUs (AMD EPYC).", "Together these used 30 vCPU-minutes."]}}